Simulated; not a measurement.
{"formula": "SrGaAlS4", "space_group": "P4/nbm", "property": "point defect", "of": {"defect": "Ho on Sr's site"}, "method": {"name": "r²SCAN supercell at one k-point, searched from several starting structures in PBEsol, corrected for its size, and set against HSE06's band edges, with the 4f electrons of Ho held in the core, as many as Ho³⁺ has", "program": "VASP 6.6.1, with our DFT code for the band edges and the permittivity, and pydefect 0.10.1 for the correction", "known_error": "This sort of defect wasn't checked systematically, but donors' levels deeper than 0.1 eV were 0.4 eV from measured ones on average, and anion vacancies' 0.6 eV; any level at which the 4f shell of Ho gains or loses an electron is missing, and so is any charge that needs one; formation energies were 0.5 eV off for Schottky and Frenkel pairs, nearly all in halides, and a like calculation of neutral oxygen vacancies was 0.8 eV off."}, "notes": ["Charges from +1 to −1 were calculated, in a supercell of 56 atoms whose images lie 11.9 Å apart. There, at one mean-value k-point, away from Γ, VASP relaxed eleven defect structures with PBEsol, and then, with r²SCAN, the best at each charge that the defect held. A relaxation stops, often at its first step in the second functional, once it is predicted to gain under 4 meV more in the first or 8 meV in the second, and that gain is counted. One that runs out of steps may have up to 50 meV left. The size correction (after Kumagai and Oba) uses a static permittivity of 7.9 to 9.5 by axis.", "The remaining notes are on the crystal's structure and ground state.", "The gap in r²SCAN is typically 20 to 30% too narrow, by our tests."], "caution": "Some of these results are doubtful; see the notes after them.", "values": {"host_band_gap_eV": 3.74, "stable_charges": [1, 0], "further_charges_may_be_stable": true, "transition_levels": [{"charges": "+1/0", "above_valence_band_eV": null, "below_conduction_band_eV": null}], "formation_energy_with_fermi_level_at_valence_band_top_eV": {"+1": -1.45, "0": null, "-1": 5.62}, "formation_energy_with_fermi_level_in_mid_gap_eV": 0.42, "growth_for_these_energies": {"favours_the_defect": "most", "chemical_potentials_from_elements_at_0_K_eV": {"Ho": -4.62, "Sr": -4.63}, "in_equilibrium_with": ["the phases into which the crystal would decompose, in its place", "solid SrAl₂S₄ from the Materials Project", "solid SrGa₂S₄ from the Materials Project", "solid GaS from the Materials Project", "solid Ga₂S₃ from the Materials Project", "solid Ho₃AlS₆ (structure by analogy)"]}, "unpaired_electrons_outside_4f_shells": {"+1": 0, "0": 1}}, "structure": {"origin_choice": 2, "cell": {"a": 7.487, "c": 5.948}, "sites": [["Sr", "2a", 0.25, 0.25, 0], ["Ga", "2d", 0.75, 0.25, 0.5], ["Al", "2c", 0.75, 0.25, 0], ["S", "8m", 0.0873, 0.9127, 0.2445]], "relaxed_in": "r²SCAN", "starting_structure": "a calculated one, made by putting other elements into a structure from the Materials Project or the Crystallography Open Database and relaxing it with the learned potential PET-OMat"}, "ground_state": {"method": "r²SCAN", "program": "our DFT code", "energy_above_hull_meV_per_atom": 21, "magnetic_order": "none"}, "notes_on_the_results": {"notes": ["Aligned by the mean electrostatic potential, HSE06's valence-band top lies 0.42 eV below r²SCAN's, and its conduction-band bottom 0.22 eV above r²SCAN's, whose gap is 3.11 eV with the supercell's settings. Unless it is said below, a deep level stays put while those edges move, so its depth changes by that edge's shift.", "It isn't known whether the defect can turn negative.", "At a charge of +1, it has 8 S at 2.98 Å and 4 Al at 3.66 Å, where Sr had 8 S at 3.16 Å and 4 Al at 3.74 Å. At a charge of 0 the defect has the localised electron. 36% of its orbital is on one Ga, with 34% in all on four S and 10% on one Ho, up to 4.7 Å away. The Ga's 4 bonds to S, of 2.28 to 2.34 Å, lengthen by between 0.11 and 0.19 Å.", "At a charge of −1 it or the atoms near it can rearrange, but the best such structure that was found misses being stable by 0.02 eV where it comes nearest: it has 8 S at 2.63 to 3.09 Å and 4 Al at 3.59 to 3.74 Å, where Sr had 8 S at 3.16 Å and 4 Al at 3.74 Å.", "These energies put the crystal 21 meV per atom above its competing phases of other formulas, which is within the functional's error, so it is taken as level with them, which narrows the chemical potentials' range or fixes them.", "The following capture's numbers are only for information, and aren't settled, since the energy of one of its two charges isn't. At a charge of 0 the defect can capture a hole from the valence-band top, which frees 3.30 eV. The atoms then move, by 3.0 amu^½ Å in mass-weighted distance, and give 0.71 eV to phonons, so the emission peaks at 2.59 eV. Of that relaxation, 0.16 eV is the correction for the cell's size, mostly for the ions' polarisation beyond it. The motion and its forces are only those within the cell. By the forces that set off that motion, the phonons' mean energy is 33 meV, and so the Huang–Rhys factor is 22. That makes the band 0.36 eV wide at half its height in the cold, and 0.48 eV at 300 K. The two states' parabolas cross 2.4 eV up, which is the classical barrier to capture without light. Any error in HSE06's gap passes into these energies.", "The 4f electrons of Ho are held in the core, so any band edge, level or trapping that they would bring is left out. At a charge of −1 the extra electrons spread widely from each of the search's usual starting structures that settled in PBEsol, whose conduction band lies too low. So four distorted starting structures were relaxed again at a k-point where that band lies 0.29 eV higher. The lowest structure that kept those electrons localised was relaxed in r²SCAN at the usual k-point, and kept them there too.", "At a charge of 0 the electron is loosely trapped. In our tests such ones came out up to 1.1 eV deeper than in HSE06, so that charge's energy and levels aren't settled.", "These numbers aren't settled, and are only for information. With the Fermi level at the valence-band top, the formation energy came out at 1.86 eV at a charge of 0. A localised carrier's energy is from an orbital of the distorted cell without it, and moves with its band edge from r²SCAN to HSE06. Counted from the valence-band top, the runs put the level (+1/0) at 3.30 eV.", "With the Fermi level less than 1.45 eV above the valence-band top its energy is below zero, so it would form until it had pushed the Fermi level back.", "Only the nearest neighbours are listed, so longer bonds may be left out. HSE06 often makes so wide a gap too narrow, by a few tenths of an eV or, in the widest, by over 2 eV, so levels may lie further from one edge or both than is given, and one just inside the true gap may be missed. The edges' error also passes into the formation energies of charged states, and of those with a shallow or localised carrier."]}, "run_times": {"this_property": ["Our DFT code, r²SCAN single point (14 atoms, 36 k-points): 10 s on 4 vCPUs (AMD EPYC).", "Our DFT code, HSE06 single point with band energies (14 atoms, 16 k-points, bands at 2 k-points): 41 s on 16 vCPUs (AMD EPYC).", "Our DFT code, r²SCAN single point with band energies (14 atoms, 54 k-points, bands at 4 k-points): 9 s on 4 vCPUs (AMD EPYC).", "Our DFT code, r²SCAN DFPT Γ-point phonons, permittivity and Born charges with their ground state (14 atoms, 36 k-points, further k-points of its own for the field's response): 23 s on 16 vCPUs (AMD EPYC).", "pydefect, finite-size charge corrections, 15 runs: 2 s each on 4 vCPUs (Intel Xeon), summing to 30 s.", "Its runs, timed or not, include those on the perfect crystal, and any on an element, but not those behind its hull of competing phases."]}}